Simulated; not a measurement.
{"series": "recombinative desorption, as the strain changes (reaction: Cl* + H* → HCl(g); crystal: Si; face: (001)-2×1; cover of the other sites: H; with both atoms from the first of two neighbouring top atoms that aren't dimerised (SiH–Cl and SiH–H))", "what_changes": "the strain", "about": "These values are gathered from the members' own records, and the series may have further members that aren't given here. A pair of members is compared in the methods that have both. The methods disagree on it if two put it in opposite orders, each by more than any stated margin, and it's otherwise too close to tell if one is within that margin. Signs are counted likewise. A percentage is null where the mean size is within the margin. Agreement between methods doesn't show that they're right.", "quantities": [{"quantity": "the barrier from the lowest earlier minimum on the surface to the saddle, in eV", "methods_and_checks": ["Plane-wave PAW DFT on slabs in the DFT code, with no zero-point terms. A learned potential proposed the structures, r²SCAN+rVV10 converged them, and any other method is a single point on those. This sort of step missed our check against measurements. Against 6 measured barriers to the desorption of H₂ from Si, Ge and diamond, and of HCl and HBr from Ge, with zero-point terms added and the lowest of our mechanisms for each, r²SCAN+rVV10 was off by 0.33 eV on average (15% of their mean size), and too high in 4. On the same structures the error was 0.34 eV (15%) in HSE06-D3(BJ), 0.43 eV (19%) in rev-vdW-DF2, 0.49 eV (21%) in RPBE. Of 8 differences over 0.3 eV between those cases, r²SCAN+rVV10 had the right sign in 8, and was off by 0.63 eV (39%) on average. Most of the references rest on desorption peaks with an assumed prefactor, and are uncertain by about 15%. The largest misses, on diamond, are each for one mechanism. RPBE has no dispersion term, so can put a state that dispersion binds, as it does a large adsorbed molecule, far too high. The methods' agreement is therefore also counted without it. A value “on a cluster” is a hybrid's on the slab, corrected to the named method on a cluster that is cut from it, and so isn't independent of that hybrid's."], "members": [{"member": "strained by −3.0% in its plane", "r²SCAN+rVV10": 2.58, "CCSD(T) on a cluster": 2.89, "HSE06-D3(BJ)": 2.61, "rev-vdW-DF2": 2.33, "RPBE": 2.21, "ωB97M-V": 2.89}, {"member": "strained by −1.5% in its plane", "r²SCAN+rVV10": 2.64, "CCSD(T) on a cluster": 2.93, "HSE06-D3(BJ)": 2.65, "rev-vdW-DF2": 2.38, "RPBE": 2.27, "ωB97M-V": 2.93}, {"member": "none", "r²SCAN+rVV10": 2.68, "CCSD(T) on a cluster": 2.96, "HSE06-D3(BJ)": 2.69, "rev-vdW-DF2": 2.43, "RPBE": 2.32, "ωB97M-V": 2.96}, {"member": "strained by +1.5% in its plane", "r²SCAN+rVV10": 2.72, "CCSD(T) on a cluster": 2.99, "HSE06-D3(BJ)": 2.72, "rev-vdW-DF2": 2.46, "RPBE": 2.36, "ωB97M-V": 2.98}, {"member": "strained by +3.0% in its plane", "r²SCAN+rVV10": 2.75, "CCSD(T) on a cluster": 3.0, "HSE06-D3(BJ)": 2.74, "rev-vdW-DF2": 2.49, "RPBE": 2.39, "ωB97M-V": 2.99}], "agreement": {"margin": 0.03, "all methods but CCSD(T) on a cluster and RPBE": {"on_each_member's_sign": {"agree": 5, "disagree": 0}, "on_each_pair's_order": {"agree": 6, "disagree": 0, "too_close_to_tell": 4}}, "all methods": {"on_each_member's_sign": {"agree": 5, "disagree": 0}, "on_each_pair's_order": {"agree": 6, "disagree": 0, "too_close_to_tell": 4}}, "HSE06-D3(BJ) against r²SCAN+rVV10": {"on_each_member's_sign": {"agree": 5, "disagree": 0}, "on_each_pair's_order": {"agree": 8, "disagree": 0, "too_close_to_tell": 2}, "mean_difference": 0.008, "mean_absolute_difference_as_percent_of_the_mean_size": 0.4, "mean_absolute_difference_in_changes_between_members_as_percent_of_their_mean_size": 21.4}, "rev-vdW-DF2 against r²SCAN+rVV10": {"on_each_member's_sign": {"agree": 5, "disagree": 0}, "on_each_pair's_order": {"agree": 8, "disagree": 0, "too_close_to_tell": 2}, "mean_difference": -0.256, "mean_absolute_difference_as_percent_of_the_mean_size": 9.6, "mean_absolute_difference_in_changes_between_members_as_percent_of_their_mean_size": 7.1}, "ωB97M-V against r²SCAN+rVV10": {"on_each_member's_sign": {"agree": 5, "disagree": 0}, "on_each_pair's_order": {"agree": 6, "disagree": 0, "too_close_to_tell": 4}, "mean_difference": 0.276, "mean_absolute_difference_as_percent_of_the_mean_size": 10.3, "mean_absolute_difference_in_changes_between_members_as_percent_of_their_mean_size": 40.5}, "CCSD(T) on a cluster against r²SCAN+rVV10": {"on_each_member's_sign": {"agree": 5, "disagree": 0}, "on_each_pair's_order": {"agree": 7, "disagree": 0, "too_close_to_tell": 3}, "mean_difference": 0.28, "mean_absolute_difference_as_percent_of_the_mean_size": 10.5, "mean_absolute_difference_in_changes_between_members_as_percent_of_their_mean_size": 33.3}, "RPBE against r²SCAN+rVV10": {"on_each_member's_sign": {"agree": 5, "disagree": 0}, "on_each_pair's_order": {"agree": 9, "disagree": 0, "too_close_to_tell": 1}, "mean_difference": -0.364, "mean_absolute_difference_as_percent_of_the_mean_size": 13.6, "mean_absolute_difference_in_changes_between_members_as_percent_of_their_mean_size": 7.1}}}, {"quantity": "the largest rise on the whole way from the reactants to the products, any desorption included, in eV", "methods_and_checks": ["Plane-wave PAW DFT on slabs in the DFT code, with no zero-point terms. A learned potential proposed the structures, r²SCAN+rVV10 converged them, and any other method is a single point on those. This sort of step missed our check against measurements. Against 6 measured barriers to the desorption of H₂ from Si, Ge and diamond, and of HCl and HBr from Ge, with zero-point terms added and the lowest of our mechanisms for each, r²SCAN+rVV10 was off by 0.33 eV on average (15% of their mean size), and too high in 4. On the same structures the error was 0.34 eV (15%) in HSE06-D3(BJ), 0.43 eV (19%) in rev-vdW-DF2, 0.49 eV (21%) in RPBE. Of 8 differences over 0.3 eV between those cases, r²SCAN+rVV10 had the right sign in 8, and was off by 0.63 eV (39%) on average. Most of the references rest on desorption peaks with an assumed prefactor, and are uncertain by about 15%. The largest misses, on diamond, are each for one mechanism. RPBE has no dispersion term, so can put a state that dispersion binds, as it does a large adsorbed molecule, far too high. The methods' agreement is therefore also counted without it. A value “on a cluster” is a hybrid's on the slab, corrected to the named method on a cluster that is cut from it, and so isn't independent of that hybrid's."], "members": [{"member": "strained by −3.0% in its plane", "r²SCAN+rVV10": 2.58, "CCSD(T) on a cluster": 2.89, "HSE06-D3(BJ)": 2.61, "rev-vdW-DF2": 2.33, "RPBE": 2.21, "ωB97M-V": 2.89}, {"member": "strained by −1.5% in its plane", "r²SCAN+rVV10": 2.64, "CCSD(T) on a cluster": 2.93, "HSE06-D3(BJ)": 2.65, "rev-vdW-DF2": 2.38, "RPBE": 2.27, "ωB97M-V": 2.93}, {"member": "none", "r²SCAN+rVV10": 2.68, "CCSD(T) on a cluster": 2.96, "HSE06-D3(BJ)": 2.69, "rev-vdW-DF2": 2.43, "RPBE": 2.32, "ωB97M-V": 2.96}, {"member": "strained by +1.5% in its plane", "r²SCAN+rVV10": 2.72, "CCSD(T) on a cluster": 2.99, "HSE06-D3(BJ)": 2.72, "rev-vdW-DF2": 2.46, "RPBE": 2.36, "ωB97M-V": 2.98}, {"member": "strained by +3.0% in its plane", "r²SCAN+rVV10": 2.75, "CCSD(T) on a cluster": 3.0, "HSE06-D3(BJ)": 2.74, "rev-vdW-DF2": 2.49, "RPBE": 2.39, "ωB97M-V": 2.99}], "agreement": {"margin": 0.03, "all methods but CCSD(T) on a cluster and RPBE": {"on_each_member's_sign": {"agree": 5, "disagree": 0}, "on_each_pair's_order": {"agree": 6, "disagree": 0, "too_close_to_tell": 4}}, "all methods": {"on_each_member's_sign": {"agree": 5, "disagree": 0}, "on_each_pair's_order": {"agree": 6, "disagree": 0, "too_close_to_tell": 4}}, "HSE06-D3(BJ) against r²SCAN+rVV10": {"on_each_member's_sign": {"agree": 5, "disagree": 0}, "on_each_pair's_order": {"agree": 8, "disagree": 0, "too_close_to_tell": 2}, "mean_difference": 0.008, "mean_absolute_difference_as_percent_of_the_mean_size": 0.4, "mean_absolute_difference_in_changes_between_members_as_percent_of_their_mean_size": 21.4}, "rev-vdW-DF2 against r²SCAN+rVV10": {"on_each_member's_sign": {"agree": 5, "disagree": 0}, "on_each_pair's_order": {"agree": 8, "disagree": 0, "too_close_to_tell": 2}, "mean_difference": -0.256, "mean_absolute_difference_as_percent_of_the_mean_size": 9.6, "mean_absolute_difference_in_changes_between_members_as_percent_of_their_mean_size": 7.1}, "ωB97M-V against r²SCAN+rVV10": {"on_each_member's_sign": {"agree": 5, "disagree": 0}, "on_each_pair's_order": {"agree": 6, "disagree": 0, "too_close_to_tell": 4}, "mean_difference": 0.276, "mean_absolute_difference_as_percent_of_the_mean_size": 10.3, "mean_absolute_difference_in_changes_between_members_as_percent_of_their_mean_size": 40.5}, "CCSD(T) on a cluster against r²SCAN+rVV10": {"on_each_member's_sign": {"agree": 5, "disagree": 0}, "on_each_pair's_order": {"agree": 7, "disagree": 0, "too_close_to_tell": 3}, "mean_difference": 0.28, "mean_absolute_difference_as_percent_of_the_mean_size": 10.5, "mean_absolute_difference_in_changes_between_members_as_percent_of_their_mean_size": 33.3}, "RPBE against r²SCAN+rVV10": {"on_each_member's_sign": {"agree": 5, "disagree": 0}, "on_each_pair's_order": {"agree": 9, "disagree": 0, "too_close_to_tell": 1}, "mean_difference": -0.364, "mean_absolute_difference_as_percent_of_the_mean_size": 13.6, "mean_absolute_difference_in_changes_between_members_as_percent_of_their_mean_size": 7.1}}}, {"quantity": "the reaction energy, in eV", "methods_and_checks": ["Plane-wave PAW DFT on slabs in the DFT code, with no zero-point terms. A learned potential proposed the structures, r²SCAN+rVV10 converged them, and any other method is a single point on those. This sort of step missed our check against measurements. Against 6 measured barriers to the desorption of H₂ from Si, Ge and diamond, and of HCl and HBr from Ge, with zero-point terms added and the lowest of our mechanisms for each, r²SCAN+rVV10 was off by 0.33 eV on average (15% of their mean size), and too high in 4. On the same structures the error was 0.34 eV (15%) in HSE06-D3(BJ), 0.43 eV (19%) in rev-vdW-DF2, 0.49 eV (21%) in RPBE. Of 8 differences over 0.3 eV between those cases, r²SCAN+rVV10 had the right sign in 8, and was off by 0.63 eV (39%) on average. Most of the references rest on desorption peaks with an assumed prefactor, and are uncertain by about 15%. The largest misses, on diamond, are each for one mechanism. RPBE has no dispersion term, so can put a state that dispersion binds, as it does a large adsorbed molecule, far too high. The methods' agreement is therefore also counted without it. A value “on a cluster” is a hybrid's on the slab, corrected to the named method on a cluster that is cut from it, and so isn't independent of that hybrid's."], "members": [{"member": "strained by −3.0% in its plane", "r²SCAN+rVV10": 2.35, "CCSD(T) on a cluster": 2.45, "HSE06-D3(BJ)": 2.34, "rev-vdW-DF2": 2.11, "RPBE": 1.69, "ωB97M-V": 2.45}, {"member": "strained by −1.5% in its plane", "r²SCAN+rVV10": 2.42, "CCSD(T) on a cluster": 2.51, "HSE06-D3(BJ)": 2.4, "rev-vdW-DF2": 2.18, "RPBE": 1.78, "ωB97M-V": 2.52}, {"member": "none", "r²SCAN+rVV10": 2.48, "CCSD(T) on a cluster": 2.57, "HSE06-D3(BJ)": 2.45, "rev-vdW-DF2": 2.24, "RPBE": 1.85, "ωB97M-V": 2.58}, {"member": "strained by +1.5% in its plane", "r²SCAN+rVV10": 2.53, "CCSD(T) on a cluster": 2.62, "HSE06-D3(BJ)": 2.5, "rev-vdW-DF2": 2.29, "RPBE": 1.91, "ωB97M-V": 2.63}, {"member": "strained by +3.0% in its plane", "r²SCAN+rVV10": 2.57, "CCSD(T) on a cluster": 2.66, "HSE06-D3(BJ)": 2.54, "rev-vdW-DF2": 2.33, "RPBE": 1.97, "ωB97M-V": 2.67}], "agreement": {"margin": 0.03, "all methods but CCSD(T) on a cluster and RPBE": {"on_each_member's_sign": {"agree": 5, "disagree": 0}, "on_each_pair's_order": {"agree": 10, "disagree": 0}}, "all methods": {"on_each_member's_sign": {"agree": 5, "disagree": 0}, "on_each_pair's_order": {"agree": 10, "disagree": 0}}, "HSE06-D3(BJ) against r²SCAN+rVV10": {"on_each_member's_sign": {"agree": 5, "disagree": 0}, "on_each_pair's_order": {"agree": 10, "disagree": 0}, "mean_difference": -0.024, "mean_absolute_difference_as_percent_of_the_mean_size": 1.0, "mean_absolute_difference_in_changes_between_members_as_percent_of_their_mean_size": 9.1}, "rev-vdW-DF2 against r²SCAN+rVV10": {"on_each_member's_sign": {"agree": 5, "disagree": 0}, "on_each_pair's_order": {"agree": 10, "disagree": 0}, "mean_difference": -0.24, "mean_absolute_difference_as_percent_of_the_mean_size": 9.7, "mean_absolute_difference_in_changes_between_members_as_percent_of_their_mean_size": 0.0}, "ωB97M-V against r²SCAN+rVV10": {"on_each_member's_sign": {"agree": 5, "disagree": 0}, "on_each_pair's_order": {"agree": 10, "disagree": 0}, "mean_difference": 0.1, "mean_absolute_difference_as_percent_of_the_mean_size": 4.0, "mean_absolute_difference_in_changes_between_members_as_percent_of_their_mean_size": 0.0}, "CCSD(T) on a cluster against r²SCAN+rVV10": {"on_each_member's_sign": {"agree": 5, "disagree": 0}, "on_each_pair's_order": {"agree": 10, "disagree": 0}, "mean_difference": 0.092, "mean_absolute_difference_as_percent_of_the_mean_size": 3.7, "mean_absolute_difference_in_changes_between_members_as_percent_of_their_mean_size": 3.6}, "RPBE against r²SCAN+rVV10": {"on_each_member's_sign": {"agree": 5, "disagree": 0}, "on_each_pair's_order": {"agree": 10, "disagree": 0}, "mean_difference": -0.63, "mean_absolute_difference_as_percent_of_the_mean_size": 25.5, "mean_absolute_difference_in_changes_between_members_as_percent_of_their_mean_size": 25.5}}}]}